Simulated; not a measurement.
{"material": "amorphous SiO₂/largely crystalline HfO₂ with an oxide layer of 75% Sr and 25% Mg", "family": "dipole layers between amorphous silica and largely crystalline hafnia", "design": {"dopant": "Mg", "codopant": "Sr", "share": 75}, "added_cations_1e14_per_cm2": {"Mg": 1.81, "Sr": 5.44}, "method": "Learned potentials made this structure. NEP89 quenched the two films, and PET-MAD relaxed them, and then, with every mass set to 25 u, melted the middle of the stack at 5000 K, held it at 3200 K for 4.5 ps, cooled it to 1400 K in 9 ps and then to 100 K, and relaxed it. r²SCAN at 500 eV (PAW, Γ point, dipole correction) then relaxed it for up to 12 steps, towards 0.12 eV/Å. Atoms tagged 0 stayed where the potentials put them, and those tagged 2 moved as one body. The undoped stacks' and crystalline oxides' values were calculated beforehand in the DFT code, with the same PAW files. A threshold shift is the vacuum step of a blank, which is the same stack with a layer of HfO₂, less this stack's.", "check_against_measurements": "This method missed its check: for six elements, differences between mean shifts were 0.32 V off, where 0.25 was allowed and predicting no change gives 0.44. That supports a large change's direction, and not its size. The other quantities are unchecked. Measured with Sr alone, in other stacks: the most negative of five caps of unknown dose (Kirsch et al., Applied Physics Letters, 2008), whose shifts were 0.25 to 0.6 V in size (Sivasubramani et al., VLSI Symposium 2007).", "limits": "There is no silicon channel, gate metal or fixed charge, and the layer was put at the interface by hand. The potentials have no explicit long-range electrostatics. PET-MAD's energies favour large dipoles more than r²SCAN's do, so it probably exaggerates differences between layers. The slab's free faces can set its gap. The melt's height is fixed by an assumed volume for each oxide, which the added thickness mostly repeats.", "note": "This is one small glass. Its step scatters from glass to glass by 0.6 to 1.2 V, depending on the layer, so only the mean of many is a prediction. A state's shares are as the DFT code divides it among the atoms, and another division would give other shares.", "zero_of_the_shifts": "The blank only adds HfO₂ to HfO₂, which should shift nothing, yet its vacuum step lies 0.26 ± 0.05 V from that of the stack with no layer, for an unknown cause. So the zero of these shifts is unsure by about that much, and those from the blank were mostly more negative than the measured ones.", "threshold_shift_of_all_cells_V": {"mean": -1.016, "standard_error": 0.078, "cells": 127, "mean_from_the_stack_with_no_layer": -0.744}, "r2SCAN": {"vacuum_step_hafnia_less_silica_eV": -0.371, "slab_gap_eV": 4.011, "highest_filled_state_shares": {"Si": 0.0, "O": 0.96, "Hf": 0.04, "Sr": 0.0, "Mg": 0.0}, "lowest_empty_state_shares": {"Si": 0.11, "O": 0.65, "Hf": 0.06, "Sr": 0.15, "Mg": 0.03}, "threshold_shift_V": -1.137, "largest_force_left_eV_per_angstrom": 0.188, "dopants": {"Mg": {"effective_coordination_number": 3.87, "oxygen_bond_angstrom": 2.001, "share_of_its_oxygens_on_Si": 0.38, "share_of_its_oxygens_on_Hf": 0.62}, "Sr": {"effective_coordination_number": 5.14, "oxygen_bond_angstrom": 2.498, "share_of_its_oxygens_on_Si": 0.5, "share_of_its_oxygens_on_Hf": 0.54}}, "Si_O_Si_bridges": 44, "oxygens_on_one_Si": 8, "O_O_bonds": 0}, "structure_from_the_learned_potentials": {"cell_angstrom": [10.5, 10.5, 29.0], "elements": "Si O O O O O O Si O Si O O Si O Si Si O O O O O O O Si O Si Si Si O Si O O Si O Si O O O Si Si O O O O O O Si Si O O O O O O Si Si O O O O O Si Si O O O O Si O Si O Si O Hf Hf O Hf Hf Hf O O Hf Hf O O Hf Hf O Hf O O O O O O O Hf O Hf Hf O O O Hf O O O O O O Hf O O Hf O O O Hf O O O Hf O O O Hf O Hf O O O O O O O Hf Hf O Hf Hf O O O O O O Sr Sr Sr O Sr O Sr Mg Mg O O O Sr O", "tags": "0001010101010001011001101010100111000001011010011110001100101100101111101222212122212212112121222111122122112211111112222221122111212121122121111111111111111111", "positions_angstrom": [[4.192, 7.309, 6.314], [10.113, 2.678, 6.99], [5.676, 0.878, 5.192], [3.996, 4.8, 12.183], [7.445, 2.252, 6.697], [4.169, 7.545, 12.241], [2.158, 2.069, 6.468], [4.428, 9.014, 11.484], [2.629, 6.923, 6.086], [6.339, 2.012, 14.97], [1.363, 6.406, 8.414], [2.236, 6.461, 10.945], [7.486, 5.762, 8.648], [6.693, 7.176, 8.535], [5.198, 10.013, 6.011], [8.212, 0.342, 9.864], [8.448, 8.192, 6.447], [7.832, 5.213, 10.11], [8.342, 6.538, 12.207], [10.499, 6.681, 6.046], [5.989, 3.708, 5.324], [2.85, 2.942, 10.768], [1.177, 8.654, 9.828], [3.377, 1.341, 7.264], [0.656, 9.369, 12.279], [1.363, 6.176, 6.786], [9.633, 9.982, 12.61], [5.959, 2.256, 6.074], [3.021, 9.772, 11.334], [1.162, 3.162, 7.15], [6.44, 9.789, 7.032], [9.718, 4.251, 11.835], [1.082, 7.001, 9.878], [9.149, 10.399, 11.112], [8.837, 1.728, 7.294], [5.156, 6.067, 5.954], [8.263, 9.516, 8.85], [6.666, 4.734, 7.694], [5.213, 7.354, 9.152], [8.67, 7.18, 13.636], [4.788, 8.552, 5.407], [4.998, 2.226, 11.952], [4.729, 6.103, 10.047], [4.737, 2.256, 7.174], [6.857, 0.812, 10.694], [1.644, 3.34, 8.705], [6.424, 5.077, 6.1], [6.058, 1.024, 12.104], [9.863, 0.675, 13.622], [2.73, 2.811, 13.342], [5.776, 3.506, 14.777], [8.926, 6.031, 7.964], [8.643, 1.626, 8.902], [3.774, 10.405, 6.68], [3.675, 3.163, 12.127], [9.078, 5.518, 11.166], [4.245, 7.67, 7.911], [7.83, 5.786, 5.599], [5.169, 8.676, 10.105], [1.404, 4.589, 6.463], [5.353, 10.014, 12.382], [1.454, 9.84, 10.905], [8.938, 6.659, 6.454], [8.978, 0.225, 6.682], [0.898, 3.085, 15.789], [2.813, 1.052, 8.761], [10.178, 6.512, 10.441], [2.035, 2.082, 9.716], [1.128, 0.928, 10.527], [3.777, 6.159, 11.354], [8.639, 8.87, 13.346], [8.029, 9.513, 7.24], [8.016, 1.639, 19.519], [9.552, 1.632, 23.382], [4.304, 9.465, 22.281], [0.806, 8.026, 23.805], [6.053, 1.63, 23.382], [0.911, 2.895, 17.71], [9.552, 6.881, 23.381], [4.367, 9.852, 20.235], [2.554, 8.349, 21.988], [7.802, 9.468, 22.284], [2.554, 6.878, 23.378], [4.215, 4.68, 20.065], [0.8, 5.586, 23.747], [0.803, 4.215, 22.279], [9.534, 5.441, 19.713], [7.798, 5.588, 23.754], [2.709, 0.466, 19.73], [9.704, 1.632, 17.684], [7.804, 2.78, 23.808], [5.927, 10.282, 18.075], [6.054, 3.101, 21.993], [0.955, 9.623, 20.164], [7.804, 8.029, 23.808], [4.303, 8.026, 23.807], [7.802, 4.218, 22.282], [2.3, 4.403, 18.125], [7.23, 8.686, 18.308], [6.054, 0.845, 19.741], [7.784, 9.678, 20.042], [2.553, 3.098, 21.987], [4.301, 2.777, 23.806], [3.864, 7.147, 16.933], [7.798, 0.339, 23.757], [9.541, 0.379, 21.797], [4.216, 1.864, 19.958], [6.053, 2.687, 18.386], [0.806, 2.777, 23.806], [2.549, 0.374, 21.796], [2.336, 5.647, 19.716], [4.826, 5.001, 17.483], [2.989, 7.287, 18.852], [4.142, 3.31, 18.531], [5.706, 7.348, 18.082], [2.595, 9.937, 18.009], [7.352, 4.833, 17.127], [0.804, 9.465, 22.28], [9.552, 8.353, 21.993], [6.048, 0.378, 21.796], [0.8, 0.336, 23.749], [4.303, 4.216, 22.28], [2.55, 5.624, 21.795], [7.744, 4.431, 19.963], [3.032, 2.006, 17.469], [6.054, 6.878, 23.381], [6.047, 5.627, 21.795], [6.382, 5.524, 18.76], [7.656, 2.019, 15.98], [0.477, 6.752, 19.163], [4.304, 0.335, 23.752], [5.222, 0.963, 15.455], [6.054, 8.351, 21.993], [0.972, 1.619, 19.454], [9.541, 5.628, 21.796], [8.042, 2.898, 17.839], [9.744, 0.441, 19.513], [9.553, 3.102, 21.993], [2.553, 1.629, 23.379], [1.243, 8.477, 18.327], [4.303, 5.584, 23.751], [9.936, 9.46, 18.084], [8.131, 6.804, 18.853], [0.744, 4.423, 20.249], [1.698, 7.569, 16.551], [4.069, 6.105, 15.251], [3.341, 3.667, 15.424], [6.19, 9.094, 14.705], [9.301, 6.401, 16.524], [9.759, 4.222, 18.043], [9.339, 0.113, 15.908], [10.124, 6.91, 14.281], [1.99, 7.61, 14.175], [6.106, 5.296, 15.474], [4.188, 0.085, 16.89], [4.22, 8.802, 15.974], [6.88, 1.297, 13.488], [7.471, 6.728, 14.66], [0.272, 2.882, 13.393], [7.86, 8.803, 16.487]]}, "structure_after_r2SCAN": {"cell_angstrom": [10.5, 10.5, 29.0], "elements": "Si O O O O O O Si O Si O O Si O Si Si O O O O O O O Si O Si Si Si O Si O O Si O Si O O O Si Si O O O O O O Si Si O O O O O O Si Si O O O O O Si Si O O O O Si O Si O Si O Hf Hf O Hf Hf Hf O O Hf Hf O O Hf Hf O Hf O O O O O O O Hf O Hf Hf O O O Hf O O O O O O Hf O O Hf O O O Hf O O O Hf O O O Hf O Hf O O O O O O O Hf Hf O Hf Hf O O O O O O Sr Sr Sr O Sr O Sr Mg Mg O O O Sr O", "tags": "0001010101010001011001101010100111000001011010011110001100101100101111101222212122212212112121222111122122112211111112222221122111212121122121111111111111111111", "positions_angstrom": [[4.192, 7.309, 6.314], [10.113, 2.678, 6.99], [5.676, 0.878, 5.192], [3.987, 4.841, 12.188], [7.445, 2.252, 6.697], [4.195, 7.595, 12.218], [2.158, 2.069, 6.468], [4.471, 9.059, 11.476], [2.629, 6.923, 6.086], [6.432, 2.241, 14.966], [1.363, 6.406, 8.414], [2.232, 6.512, 10.943], [7.486, 5.762, 8.648], [6.693, 7.176, 8.535], [5.198, 10.013, 6.011], [8.229, 0.349, 9.861], [8.448, 8.192, 6.447], [7.855, 5.193, 10.089], [8.284, 6.501, 12.175], [10.499, 6.681, 6.046], [5.989, 3.708, 5.324], [2.942, 2.97, 10.71], [1.21, 8.694, 9.792], [3.377, 1.341, 7.264], [0.693, 9.415, 12.241], [1.363, 6.176, 6.786], [9.681, 10.046, 12.56], [5.959, 2.256, 6.074], [3.062, 9.811, 11.299], [1.162, 3.162, 7.15], [6.44, 9.789, 7.032], [9.815, 4.304, 11.758], [1.084, 7.043, 9.87], [9.228, 10.447, 11.056], [8.837, 1.728, 7.294], [5.156, 6.067, 5.954], [8.263, 9.516, 8.85], [6.666, 4.734, 7.694], [5.213, 7.354, 9.152], [8.668, 7.246, 13.537], [4.788, 8.552, 5.407], [5.074, 2.315, 11.921], [4.715, 6.117, 10.048], [4.737, 2.256, 7.174], [6.904, 0.828, 10.715], [1.644, 3.34, 8.705], [6.424, 5.077, 6.1], [6.102, 1.096, 12.114], [9.903, 0.745, 13.566], [2.769, 2.795, 13.295], [5.88, 3.731, 14.694], [8.926, 6.031, 7.964], [8.643, 1.626, 8.902], [3.774, 10.405, 6.68], [3.714, 3.197, 12.099], [9.097, 5.547, 11.132], [4.245, 7.67, 7.911], [7.83, 5.786, 5.599], [5.198, 8.694, 10.09], [1.404, 4.589, 6.463], [5.38, 10.084, 12.371], [1.494, 9.879, 10.875], [8.938, 6.659, 6.454], [8.978, 0.225, 6.682], [1.011, 3.345, 15.791], [2.813, 1.052, 8.761], [10.157, 6.61, 10.428], [2.068, 2.106, 9.72], [1.165, 0.969, 10.533], [3.774, 6.204, 11.37], [8.66, 8.912, 13.189], [8.029, 9.513, 7.24], [8.144, 2.165, 19.488], [9.78, 2.2, 23.255], [4.532, 10.034, 22.154], [1.034, 8.595, 23.679], [6.281, 2.198, 23.256], [1.059, 3.432, 17.732], [9.78, 7.45, 23.254], [4.552, 10.464, 20.08], [2.782, 8.917, 21.862], [8.03, 10.036, 22.158], [2.782, 7.446, 23.251], [4.524, 5.334, 19.842], [1.028, 6.154, 23.621], [1.031, 4.783, 22.153], [9.744, 5.964, 19.616], [8.026, 6.156, 23.628], [2.872, 1.101, 19.558], [9.855, 2.149, 17.677], [8.032, 3.349, 23.681], [6.18, 10.724, 17.99], [6.282, 3.669, 21.866], [1.185, 10.193, 20.043], [8.033, 8.598, 23.682], [4.531, 8.595, 23.68], [8.03, 4.786, 22.156], [2.53, 5.072, 17.954], [7.452, 9.133, 18.266], [6.178, 1.369, 19.626], [8.028, 10.179, 19.962], [2.781, 3.666, 21.861], [4.529, 3.346, 23.68], [3.769, 7.253, 16.728], [8.026, 0.907, 23.63], [9.769, 0.947, 21.67], [4.412, 2.489, 19.892], [6.195, 3.173, 18.216], [1.034, 3.345, 23.679], [2.777, 0.942, 21.669], [2.516, 6.24, 19.606], [5.053, 5.52, 17.144], [3.155, 7.821, 18.63], [4.334, 3.878, 18.419], [5.917, 7.82, 18.112], [2.777, 10.471, 17.858], [7.588, 5.284, 17.122], [1.032, 10.033, 22.153], [9.78, 8.921, 21.866], [6.276, 0.946, 21.67], [1.028, 0.904, 23.623], [4.531, 4.784, 22.153], [2.778, 6.192, 21.668], [7.966, 4.921, 19.867], [3.039, 2.564, 17.659], [6.282, 7.447, 23.255], [6.275, 6.195, 21.668], [6.547, 6.057, 18.72], [7.773, 2.386, 15.93], [0.692, 7.324, 19.171], [4.532, 0.904, 23.626], [5.308, 1.217, 15.486], [6.282, 8.92, 21.866], [1.083, 2.182, 19.457], [9.769, 6.196, 21.669], [8.211, 3.394, 17.825], [9.883, 0.95, 19.466], [9.781, 3.671, 21.866], [2.781, 2.197, 23.253], [1.414, 9.033, 18.232], [4.531, 6.153, 23.624], [10.066, 9.963, 18.048], [8.342, 7.287, 18.816], [0.991, 4.94, 20.1], [1.587, 8.094, 16.447], [3.321, 6.266, 15.094], [3.393, 3.865, 15.297], [6.423, 9.3, 14.662], [9.524, 6.946, 16.482], [9.956, 4.774, 17.947], [9.513, 0.578, 15.927], [10.12, 6.936, 14.143], [1.875, 7.79, 14.042], [6.469, 5.401, 15.509], [4.492, 0.088, 16.858], [4.437, 8.855, 15.862], [6.922, 1.405, 13.497], [7.483, 6.938, 14.616], [0.325, 3.014, 13.403], [8.083, 9.16, 16.413]]}, "run_times": ["melt and quench of 2 cells with the learned potential PET-MAD, 64 runs (160 atoms): 2,063 to 6,401 s each on 4 vCPUs (AMD EPYC, Intel Xeon).", "r²SCAN relaxation, 127 runs (160 atoms): 87 to 799 s each on 16 vCPUs (AMD EPYC, Intel Xeon).", "HSE06 single point, 4 runs (160 atoms): 402 to 529 s each on 16 vCPUs (AMD EPYC)."]}